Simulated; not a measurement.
{"material": "LaPb₃ on O-terminated diamond(001)", "family": "contacts to diamond", "design": {"semiconductor": "diamond", "face": "(001)", "contact": "LaPb3", "termination": "O"}, "name": "LaPb₃ on O-terminated diamond(001)", "semiconductor": "diamond", "semiconductor_face": "(001)", "contact": "LaPb3", "contact_structure": "relaxed from COD 1538830", "contact_space_group": "Pm-3m", "spin": "none, so any magnetic order is left out", "terminating_element": "O", "segregated_element": null, "method": "Periodic cells of alternating semiconductor and contact, each with two interfaces and its own orientation of the contact, which takes the strain. The learned potential PET-MAD chose each cell's endings and arrangement. Our DFT code then relaxed all but the semiconductor's middle in r²SCAN (PAW, 480 eV). A barrier joins r²SCAN's Fermi level to the bulk's HSE06 band edges through the electrostatic potential in that middle, with spin–orbit coupling in the valence edge. It and the interface energy are means of the cell's two interfaces. The interface energy is against the bulk semiconductor and the strained contact, whose strain energy is the learned potential's, at the chemical potentials given, which are in the middle of any range that is left free, and against the pure element for any added atoms. That with no reservoir has each cell at the potentials that favour it least, of those that the two crystals allow. A relaxation has settled once its forces are under 0.12 eV/Å and the next step promises under 0.03 eV, or once they are under 0.35 eV/Å and two steps have gained under 0.03 eV.", "check_against_measurements": {"summary": "This method failed its comparison with measurements on such contacts. Against published hole barriers of 38 contacts on bare or terminated diamond, it was 0.62 eV off (root mean square), and 0.31 eV too high on average. The difference between two contacts or terminations was 0.66 eV off, which ties with the 0.67 eV of predicting none. Compounds and interface energies are unchecked. That comparison came before terminated faces were made to keep their order, and a rerun of most of those cases was no better. The calculated gap is 5.30 eV, against a measured 5.47 (as quoted by Baumann and Nemanich, Journal of Applied Physics 83, 2072, 1998). So these values are this method's, and aren't known to be a real contact's.", "properties": {}}, "notes": ["with one cell, the barrier is that of the arrangement found, and another search could give a different one", "the interface energy includes the added atoms' binding, against their own gas or crystal, so it can be negative", "every interface is clean and at 0 K; the search lets the outer 3 to 4 Å of each crystal mix, which for a reactive metal can take up most or all of the contact, as that may be only 11 Å thick", "the search is short and can miss the lowest arrangement, and the barriers have no image lowering or band bending", "the k-mesh is shifted to leave out the zone's centre, so states at a band's very edge aren't sampled; a negative barrier means that the Fermi level lies in the band, and its size is rough", "VASP supplied the band edges' small steps from the k-mesh to the true extrema, and the spin–orbit shift", "each face has one terminating atom for each of its outer atoms, and the search favoured arrangements that keep that layer on it under the contact"], "caution": "Some of these results are doubtful; see the notes after them.", "electron_barrier_eV": 4.75, "hole_barrier_eV": 0.55, "hse06_band_gap_eV": 5.3, "interface_energy_J_per_m2": -4.15, "interface_energy_with_no_reservoir_J_per_m2": -3.92, "values_are": "means over the cells", "cells_without_a_result": 0, "barrier_standard_error_eV": 0.52, "barrier_standard_error_is": "from the 0.52 eV by which such a contact's cells usually scatter", "chemical_potentials_against_the_elements_eV": {"C": 0.0, "La": -1.1, "Pb": -0.37}, "cells": [{"contact_face": "(100)", "contact_strains_percent": [1.8, 1.8], "area_angstrom2": 25.4, "formula": "C88La4O8Pb10", "electron_barrier_eV": 4.75, "hole_barrier_eV": 0.55, "interface_energy_J_per_m2": -4.15, "k_mesh": [6, 6, 1], "largest_force_eV_per_angstrom": 0.277, "relaxation_settled": true, "thickest_mixed_layer_angstrom": 0.0, "contact_atoms": 14, "contact_atoms_over_3.6_angstrom_from_the_semiconductors": 10, "structure_from_the_learned_potential": {"lattice_angstrom": [[5.035, 0.0, 0.0], [0.0, 5.035, 0.0], [0.012, 1.276, 39.074]], "species": ["Pb", "Pb", "Pb", "La", "O", "O", "O", "O", "C", "C", "C", "C", "C", "C", "C", "C", "C", "C", "C", "C", "C", "C", "C", "C", "C", "C", "C", "C", "C", "C", "C", "C", "C", "C", "C", "C", "C", "C", "C", "C", "C", "C", "C", "C", "C", "C", "C", "C", "C", "C", "C", "C", "C", "C", "C", "C", "C", "C", "C", "C", "C", "C", "C", "C", "C", "C", "C", "C", "C", "C", "C", "C", "C", "C", "C", "C", "C", "C", "C", "C", "C", "C", "C", "C", "C", "C", "C", "C", "C", "C", "C", "C", "C", "C", "C", "C", "O", "O", "O", "O", "La", "Pb", "Pb", "Pb", "La", "Pb", "Pb", "Pb", "La", "Pb"], "cartesian_positions_angstrom": [[2.514, 2.517, -14.304], [0.006, -0.006, -14.253], [2.52, -0.0, -11.576], [0.002, 2.518, -11.496], [1.275, 1.258, -10.137], [3.767, 1.256, -10.133], [3.768, 3.781, -10.137], [1.271, 3.781, -10.135], [1.692, 1.256, -8.841], [3.34, 1.25, -8.84], [3.347, 3.781, -8.841], [1.697, 3.788, -8.839], [1.35, 2.522, -8.024], [3.696, -0.001, -8.013], [1.348, 5.04, -8.009], [3.694, 2.513, -8.024], [5.038, -0.001, -7.2], [0.004, 2.522, -7.207], [2.524, 2.519, -7.042], [2.524, 0.001, -7.038], [0.003, 3.776, -6.276], [5.042, 1.262, -6.283], [2.523, 3.778, -6.183], [2.522, 1.26, -6.186], [1.253, 3.772, -5.342], [3.793, 1.266, -5.347], [3.792, 3.776, -5.338], [1.253, 1.261, -5.346], [3.789, 2.518, -4.448], [1.245, 2.514, -4.45], [3.79, 0.007, -4.454], [1.246, 5.036, -4.456], [2.518, 2.518, -3.561], [2.518, 0.0, -3.561], [0.0, 2.518, -3.561], [0.0, 0.0, -3.561], [2.518, 3.777, -2.67], [2.518, 1.259, -2.67], [0.0, 3.777, -2.67], [0.0, 1.259, -2.67], [3.777, 1.259, -1.78], [3.777, 3.777, -1.78], [1.259, 1.259, -1.78], [1.259, 3.777, -1.78], [3.777, 2.518, -0.89], [3.777, 5.036, -0.89], [1.259, 2.518, -0.89], [1.259, 5.036, -0.89], [0.0, 0.0, 0.0], [0.0, 2.518, 0.0], [2.518, 0.0, 0.0], [2.518, 2.518, 0.0], [0.0, 1.259, 0.89], [0.0, 3.777, 0.89], [2.518, 1.259, 0.89], [2.518, 3.777, 0.89], [1.259, 3.777, 1.78], [1.259, 1.259, 1.78], [3.777, 3.777, 1.78], [3.777, 1.259, 1.78], [1.259, 0.0, 2.67], [1.259, 2.518, 2.67], [3.777, 0.0, 2.67], [3.777, 2.518, 2.67], [2.518, 2.518, 3.561], [2.518, 0.0, 3.561], [5.036, 2.518, 3.561], [5.036, 0.0, 3.561], [0.001, 3.777, 4.443], [0.002, 1.259, 4.444], [2.517, 3.777, 4.451], [2.515, 1.259, 4.453], [1.246, 3.777, 5.339], [3.788, 1.257, 5.34], [3.788, 3.772, 5.336], [1.246, 1.257, 5.341], [3.786, 2.518, 6.231], [1.243, 5.034, 6.231], [1.245, 2.516, 6.229], [3.787, -0.004, 6.231], [2.515, 5.031, 7.071], [2.516, 2.516, 7.071], [0.0, -0.002, 7.166], [5.033, 2.515, 7.167], [2.516, 1.256, 7.924], [2.512, 3.773, 7.93], [5.038, 1.256, 8.09], [-0.002, 3.773, 8.092], [1.344, 1.255, 8.902], [3.689, 3.775, 8.904], [3.69, 1.258, 8.901], [1.339, 3.779, 8.911], [3.34, 0.002, 9.724], [1.692, 2.512, 9.726], [1.693, 0.003, 9.73], [3.342, 2.516, 9.728], [3.77, -0.0, 11.016], [3.767, 2.512, 11.021], [1.27, 2.504, 11.022], [1.27, 5.044, 11.025], [5.038, 3.775, 12.381], [2.521, 1.255, 12.465], [5.048, 1.262, 15.123], [2.519, 3.775, 15.159], [5.034, 3.784, 17.58], [2.521, 1.268, 17.462], [5.048, 1.268, 19.966], [2.522, 3.789, 19.967], [5.04, 3.783, 22.349], [2.526, 1.27, 22.491]]}, "structure_relaxed_in_r2scan": {"lattice_angstrom": [[5.035, 0.0, 0.0], [0.0, 5.035, 0.0], [0.011, 1.268, 39.187]], "species": ["Pb", "Pb", "Pb", "La", "O", "O", "O", "O", "C", "C", "C", "C", "C", "C", "C", "C", "C", "C", "C", "C", "C", "C", "C", "C", "C", "C", "C", "C", "C", "C", "C", "C", "C", "C", "C", "C", "C", "C", "C", "C", "C", "C", "C", "C", "C", "C", "C", "C", "C", "C", "C", "C", "C", "C", "C", "C", "C", "C", "C", "C", "C", "C", "C", "C", "C", "C", "C", "C", "C", "C", "C", "C", "C", "C", "C", "C", "C", "C", "C", "C", "C", "C", "C", "C", "C", "C", "C", "C", "C", "C", "C", "C", "C", "C", "C", "C", "O", "O", "O", "O", "La", "Pb", "Pb", "Pb", "La", "Pb", "Pb", "Pb", "La", "Pb"], "cartesian_positions_angstrom": [[2.502, 2.517, -14.338], [0.002, -0.0, -14.33], [2.516, 0.0, -11.584], [-0.004, 2.519, -11.478], [1.265, 1.251, -10.15], [3.763, 1.252, -10.148], [3.764, 3.786, -10.146], [1.267, 3.784, -10.148], [1.687, 1.255, -8.846], [3.333, 1.26, -8.847], [3.335, 3.782, -8.846], [1.689, 3.776, -8.844], [1.333, 2.515, -8.027], [3.694, 0.004, -8.023], [1.333, 5.034, -8.019], [3.692, 2.52, -8.03], [5.03, -0.004, -7.208], [-0.007, 2.524, -7.211], [2.514, 2.522, -7.044], [2.515, -0.002, -7.037], [0.001, 3.778, -6.275], [5.037, 1.261, -6.29], [2.519, 3.776, -6.18], [2.516, 1.261, -6.188], [1.25, 3.779, -5.335], [3.79, 1.259, -5.348], [3.788, 3.778, -5.333], [1.245, 1.259, -5.344], [3.79, 2.513, -4.451], [1.246, 2.516, -4.451], [3.79, 0.006, -4.449], [1.246, 5.04, -4.448], [2.518, 2.518, -3.561], [2.518, 0.0, -3.561], [0.0, 2.518, -3.561], [0.0, 0.0, -3.561], [2.518, 3.777, -2.67], [2.518, 1.259, -2.67], [0.0, 3.777, -2.67], [0.0, 1.259, -2.67], [3.777, 1.259, -1.78], [3.777, 3.777, -1.78], [1.259, 1.259, -1.78], [1.259, 3.777, -1.78], [3.777, 2.518, -0.89], [3.777, 5.036, -0.89], [1.259, 2.518, -0.89], [1.259, 5.036, -0.89], [0.0, 0.0, 0.0], [0.0, 2.518, 0.0], [2.518, 0.0, 0.0], [2.518, 2.518, 0.0], [0.0, 1.259, 0.89], [0.0, 3.777, 0.89], [2.518, 1.259, 0.89], [2.518, 3.777, 0.89], [1.259, 3.777, 1.78], [1.259, 1.259, 1.78], [3.777, 3.777, 1.78], [3.777, 1.259, 1.78], [1.259, 0.0, 2.67], [1.259, 2.518, 2.67], [3.777, 0.0, 2.67], [3.777, 2.518, 2.67], [2.518, 2.518, 3.561], [2.518, 0.0, 3.561], [5.036, 2.518, 3.561], [5.036, 0.0, 3.561], [-0.002, 3.777, 4.447], [-0.002, 1.259, 4.448], [2.518, 3.777, 4.455], [2.522, 1.259, 4.456], [1.245, 3.772, 5.337], [3.792, 1.255, 5.345], [3.789, 3.774, 5.342], [1.247, 1.26, 5.339], [3.788, 2.516, 6.233], [1.244, 5.032, 6.226], [1.241, 2.518, 6.232], [3.789, -0.004, 6.233], [2.514, 5.032, 7.072], [2.514, 2.518, 7.074], [0.0, -0.003, 7.175], [5.033, 2.514, 7.178], [2.515, 1.257, 7.923], [2.517, 3.776, 7.931], [5.032, 1.255, 8.102], [-0.004, 3.774, 8.104], [1.337, 1.256, 8.906], [3.693, 3.773, 8.917], [3.692, 1.258, 8.908], [1.337, 3.778, 8.913], [3.339, 0.0, 9.732], [1.69, 2.515, 9.729], [1.694, 0.001, 9.732], [3.336, 2.513, 9.735], [3.764, 0.009, 11.034], [3.764, 2.507, 11.036], [1.271, 2.513, 11.033], [1.272, 5.039, 11.036], [5.034, 3.776, 12.362], [2.518, 1.258, 12.472], [5.043, 1.263, 15.192], [2.508, 3.78, 15.206], [5.03, 3.783, 17.675], [2.515, 1.265, 17.493], [5.043, 1.267, 20.022], [2.512, 3.784, 20.022], [5.032, 3.787, 22.369], [2.518, 1.268, 22.548]]}}], "notes_on_the_results": {"notes": ["at hole barriers under 0.59 eV the Fermi level is inside r²SCAN's own valence band, whose holes may hold the barrier up", "the search could add or remove atoms at the chemical potentials given, as if from a reservoir, and the interface energy includes what that gained; had the two crystals been their only source, with pure elements left over, the same cells would give −3.92 J/m², or less if those elements reacted in turn"]}, "run_times": ["structure search with the learned potential PET-MAD (110 atoms): 1,023 s on 16 vCPUs (AMD EPYC).", "r²SCAN relaxation in our DFT code (110 atoms): 100 s on 16 vCPUs (AMD EPYC).", "r²SCAN single point in our DFT code (110 atoms): 104 s on 16 vCPUs (AMD EPYC)."]}